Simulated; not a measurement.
{"formula": "LaFeGeSi", "space_group": "P2_1/m", "property": "relaxed structure and formation energy", "method": {"name": "r²SCAN", "program": "dft", "known_error": "On magnetic metals in our tests, it missed measured formation enthalpies by 0.08 eV per atom and volumes by 2% on average. Its competing phases and elements may have used any of our builds. Put on one zero, their energies agreed within 0.13 meV per atom in nine of ten, but about one magnetic run in fifty ended in another state."}, "notes": ["A learned potential took the relaxation's first steps, and DFT finished it. No distortion of lower symmetry was looked for, except any that an order of spins or orbitals brings, so the crystal may be unstable against one.", "The hull is built from a list of measured and predicted phases of these elements, in the same method. Most of those were relaxed by a learned potential and then loosely by DFT, which in a few left the potential's cell as it was.", "In our tests the cohesive energies of 22 transition metals missed by 0.4 eV per atom on average, and a compound carries its elements' errors in proportion.", "The states at the Fermi level are averaged over about 0.1 eV.", "Our list of phases has no other structure of this formula, so none was compared.", "r²SCAN puts the magnetic metals Cr, Fe and Co too low in energy beside many of their compounds, so one that has been made can seem unstable, most of all where that element is among its competing phases. In our tests, the formation energies of CoSb, Co₂P, Zr₂Co, HfCo₂, FeGe, FeSi and Cr₃Si lay about 0.1 to 0.2 eV per atom above measured ones, but those of Pt's alloys with Cr or Fe (CrPt₃, FePt, FePt₃ and Fe₃Pt) lay about as far below.", "A non-collinear magnetic order, of which none was calculated, may be lower.", "r²SCAN can give a metal moments that are too large, or that the real one lacks, and can choose the wrong order."], "caution": "Some of these results are doubtful; see the notes after them.", "values": {"formation_energy_eV_per_atom": -0.608, "energy_above_hull_meV_per_atom": 15, "cohesive_energy_eV_per_atom": 4.89, "band_gap_eV": 0.0, "states_at_fermi_level_per_eV_per_atom": 0.38, "unenhanced_sommerfeld_coefficient_mJ_per_K2_per_mol_of_atoms": 0.9, "density_g_per_cm3": 6.43, "volume_Å3_per_atom": 19.07, "magnetic_order": "antiferromagnetic", "kind_of_order_is_decided_in_this_method": true, "net_moment_μB_per_formula_unit": 0.0, "dimensions_of_bonding": 3, "is_polar": false, "nearest_neighbours_Å": {"Fe–Si": 2.34, "Fe–Ge": 2.47, "La–Si": 3.06}, "neighbours": {"La": "3 Si (1 at 3.06 and 2 at 3.16 Å), 6 Ge at 3.16 to 3.45 Å, 5 Fe (2 at 3.21, 1 at 3.30 and 2 at 3.63 Å) and 2 La at 4.02 Å [1 more Si at 3.57 Å]", "Fe": "4 Si (1 at 2.34, 2 at 2.37 and 1 at 2.42 Å), 1 Ge at 2.47 Å, 2 Fe at 3.08 Å and 3 La (2 at 3.21 and 1 at 3.30 Å)", "Ge": "1 Fe at 2.47 Å, 2 Ge at 2.63 Å and 6 La at 3.16 to 3.45 Å", "Si": "4 Fe (1 at 2.34, 2 at 2.37 and 1 at 2.42 Å), 2 Si at 2.60 Å and 3 La (1 at 3.06 and 2 at 3.16 Å) [1 more La at 3.57 Å]"}, "shortest_distances_of_other_pairs_Å": {"Ge–Si": 3.83}, "lowest_mixture_of_other_formulas": [{"formula": "La3Ge5", "space_group": "Fdd2", "share_of_atoms": 0.4, "formation_energy_eV_per_atom": -0.855, "structure_is_from": "the Materials Project"}, {"formula": "LaFe3Si2", "space_group": "P6_3/mmc", "share_of_atoms": 0.388, "formation_energy_eV_per_atom": -0.456, "structure_is_from": "Alexandria"}, {"formula": "FeSi", "space_group": "P2_13", "share_of_atoms": 0.112, "formation_energy_eV_per_atom": -0.276, "structure_is_from": "the Materials Project"}, {"formula": "La6Si11", "space_group": "P2_1/c", "share_of_atoms": 0.1, "formation_energy_eV_per_atom": -0.733, "structure_is_by_analogy": true}], "energy_above_that_mixture_meV_per_atom": 15}, "structure": {"cell": {"a": 4.454, "b": 4.151, "c": 8.487, "beta": 103.52}, "sites": [["La", "2e", 0.1091, 0.25, 0.2083], ["Fe", "2e", 0.3813, 0.25, 0.6052], ["Ge", "2e", 0.446, 0.25, 0.902], ["Si", "2e", 0.8263, 0.25, 0.5044]], "relaxed_in": "r²SCAN", "before_relaxation": {"source": "a calculated one from the Open Quantum Materials Database", "space_group": "P2_1/m", "cell": {"a": 4.404, "b": 4.166, "c": 8.351, "beta": 104.01}, "sites": [["La", "2e", 0.1182, 0.25, 0.2121], ["Fe", "2e", 0.3794, 0.25, 0.6018], ["Ge", "2e", 0.4363, 0.25, 0.8965], ["Si", "2e", 0.8229, 0.25, 0.5011]]}}, "notes_on_the_results": {"notes": ["The formation energy is relative to double hcp La, ferromagnetic bcc Fe, diamond Ge and diamond Si.", "In its magnetic order, a distortion strains the crystal by up to 0.2% and shifts atoms by up to 0.03 Å, which is averaged out in the structure that is given."]}, "run_times": {"relaxation_and_ground_state": ["The learned potential PET-OMat, first guess at the structure, which DFT may not use (8 atoms): 12 s on 4 vCPUs (AMD EPYC).", "r²SCAN single point, 2 runs (8 atoms): 14 s (72 k-points, spin-polarised) and 15 s (320 k-points, light settings) on 4 vCPUs (AMD EPYC).", "r²SCAN single point, 36 runs (spin-polarised): from 12 s (8 atoms, 320 k-points, light settings) to 87 s (32 atoms, 144 k-points) on 16 vCPUs (AMD EPYC), summing to 13 min.", "r²SCAN relaxation, 6 runs (spin-polarised): from 32 s (8 atoms, 270 k-points, 8 steps) to 73 s (32 atoms, 75 k-points, 6 steps) on 16 vCPUs (AMD EPYC), summing to 4.5 min.", "r²SCAN single point with band energies (16 atoms, 288 k-points, bands at 412 k-points, spin-polarised): 89 s on 16 vCPUs (AMD EPYC).", "Together these used 5.2 vCPU-hours."]}}